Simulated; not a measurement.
{"formula": "Mg2Pd9Te", "space_group": "P4/mmm", "property": "plasma frequency and Fermi velocity", "method": {"name": "r²SCAN", "program": "The DFT code and BoltzTraP2 26.3.1", "known_error": "In our tests on 28 metals, its plasma frequencies missed the measured ones by 13% in the median and were mostly too high, most of all in the magnets Fe and FeSn, at 1.7 and 2.6 times the measured."}, "notes": ["BoltzTraP2 interpolated the bands from 4608 irreducible k-points. The sums over the Fermi surface are at 300 K, without spin–orbit coupling. The plasma frequency is Drude's, unscreened. All electrons are taken to have one mean free path λ, which isn't calculated. Correlations that make electrons heavier are left out."], "values": {"plasma_frequency_eV": 3.58, "rms_fermi_velocity_1e5_m_per_s": 3.0, "resistivity_times_mean_free_path_1e-16_ohm_m2": 14.5, "lowest_plasma_frequency_eV": 3.45, "highest_plasma_frequency_eV": 3.64, "resistivity_times_mean_free_path_along_best_axis_1e-16_ohm_m2": 14.4, "resistivity_times_mean_free_path_along_worst_axis_1e-16_ohm_m2": 14.5}, "structure": {"cell": {"a": 3.967, "c": 11.942}, "sites": [["Mg", "2g", 0, 0, 0.3393], ["Pd", "1c", 0.5, 0.5, 0], ["Pd", "2e", 0, 0.5, 0.5], ["Pd", "2h", 0.5, 0.5, 0.3356], ["Pd", "4i", 0, 0.5, 0.1721], ["Te", "1a", 0, 0, 0]], "relaxed_in": "r²SCAN", "starting_structure": "a calculated one from the Alexandria database"}, "ground_state": {"method": "r²SCAN", "program": "dft", "energy_above_hull_meV_per_atom": 53, "magnetic_order": "none"}, "notes_on_the_results": {"notes": ["The plasma frequency is 3.64 eV in the ab plane and 3.45 along c, with a root mean square of 3.58. On their own k-mesh, these sums have 0.86 states per eV and atom at the Fermi level.", "The resistivity times λ is 14.5 × 10⁻¹⁶ Ω m² in the ab plane and 14.4 along c, with a harmonic mean of 14.5."]}, "run_times": {"this_property": ["r²SCAN single point with band energies (12 atoms, 256 k-points, bands at 56 k-points): 46 s on 4 vCPUs (Intel Xeon).", "r²SCAN single point with band energies, 17 runs (12 atoms, 256 k-points): from 9 s (bands at 270 k-points) to 46 s (bands at 320 k-points) on 16 vCPUs, summing to 6.8 min.", "BoltzTraP2, band interpolation and Boltzmann transport, 5 runs (12 atoms, 8 bands): from 3 s (56 irreducible k-points) to 23 s (1,791 irreducible k-points) on 4 vCPUs (AMD EPYC), summing to 42 s.", "BoltzTraP2, band interpolation and Boltzmann transport (12 atoms, 8 bands, 4,608 irreducible k-points): 95 s on 32 vCPUs (Intel Xeon).", "Together these used 2.8 vCPU-hours."]}}